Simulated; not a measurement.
{"formula": "Sn7TeBr12", "space_group": "R-3", "property": "relaxed structure and formation energy", "method": {"name": "r²SCAN+rVV10", "program": "our DFT code"}, "notes": ["A learned potential took the relaxation's first steps, and DFT finished it. No distortion of lower symmetry was looked for, except any that an order of spins or orbitals brings, so the crystal may be unstable against one.", "The values with spin–orbit coupling rest on a further run, with no atom moved. All the others leave it out. In our tests on six compounds, our DFT code and VASP differed by 0.01 eV per atom on average in the coupling's effect on the formation energy.", "The hull is built from a list of measured and predicted phases of these elements, in the same method. Most of those were relaxed by a learned potential and then loosely by DFT, which in a few left the potential's cell as it was.", "A label such as Sn1 counts that element's sites, in the structure's order.", "Our list of phases has no other structure of this formula, so none was compared.", "The gap of a halide in r²SCAN+rVV10 is typically 25 to 35% too narrow, by our tests.", "With spin–orbit coupling a gap in r²SCAN+rVV10 is usually too narrow, so it needn't be nearer the real one than the gap without."], "values": {"formation_energy_eV_per_atom": -0.714, "energy_above_hull_meV_per_atom": 63, "cohesive_energy_eV_per_atom": 2.94, "band_gap_eV": 1.98, "gap_is_direct": true, "least_direct_gap_eV": 1.98, "density_g_per_cm3": 4.36, "volume_Å3_per_atom": 36.52, "magnetic_order": "none", "formation_energy_with_spin_orbit_eV_per_atom": -0.702, "band_gap_with_spin_orbit_eV": 1.85, "least_direct_gap_with_spin_orbit_eV": 1.85, "dimensions_of_bonding": 3, "is_polar": false, "nearest_neighbours_Å": {"Sn–Br": 2.84, "Sn–Te": 3.15}, "neighbours": {"Sn1": "6 Br at 2.99 Å [SnBr₆ octahedron]", "Sn2": "5 Br at 2.84 to 3.16 Å and 1 Te at 3.15 Å [SnBr₅Te octahedron, uneven bonds, angles 84 to 99°]", "Te": "6 Sn at 3.15 Å", "Br1": "3 Sn (1 at 2.88, 1 at 2.99 and 1 at 3.16 Å)", "Br2": "3 Sn (1 at 2.84, 1 at 3.00 and 1 at 3.04 Å)"}, "lowest_mixture_of_other_formulas": [{"formula": "SnBr2", "space_group": "Pnma", "share_of_atoms": 0.9, "formation_energy_eV_per_atom": -0.832, "structure_is_from": "the Materials Project"}, {"formula": "SnTe", "space_group": "Fm-3m", "share_of_atoms": 0.1, "formation_energy_eV_per_atom": -0.283, "structure_is_from": "the Materials Project"}], "energy_above_that_mixture_meV_per_atom": 63}, "structure": {"cell": {"a": 15.578, "c": 10.427}, "sites": [["Sn", "3a", 0, 0, 0], ["Sn", "18f", 0.0531, 0.1843, 0.3247], ["Te", "3b", 0, 0, 0.5], ["Br", "18f", 0.0376, 0.173, 0.8364], ["Br", "18f", 0.0401, 0.5952, 0.1504]], "relaxed_in": "r²SCAN+rVV10", "before_relaxation": {"source": "a calculated one from the Alexandria database", "space_group": "R-3", "cell": {"a": 15.972, "c": 10.773}, "sites": [["Sn", "3a", 0, 0, 0], ["Sn", "18f", 0.0506, 0.1834, 0.3289], ["Te", "3b", 0, 0, 0.5], ["Br", "18f", 0.0325, 0.1642, 0.83], ["Br", "18f", 0.04, 0.59, 0.1477]]}}, "notes_on_the_results": {"notes": ["Through its 6 Br, Sn1 shares edges with 6 Sn. Through its 1 Te and 5 Br, Sn2 shares edges with 6 Sn, and corners with 3 Sn (Sn–Br/Te–Sn 168 to 180°).", "The formation energy is relative to grey Sn, trigonal Te and solid Br₂.", "No moments survive from a start with parallel spins.", "The band gap is direct, at the zone-boundary point k = (0, 1, 0.5). Here k is in the reciprocal axes of the conventional cell."], "on_the_method": {"known_error": "On compounds with a large volume per atom in our tests, it missed measured formation enthalpies by 0.06 eV per atom and volumes by 1.7% on average. Its competing phases and elements may have used any of our builds. Put on one zero, their energies agreed within 0.13 meV per atom in nine of ten, but about one magnetic run in fifty ended in another state."}}, "run_times": {"relaxation_and_ground_state": ["The learned potential PET-MAD, first guess at the structure, which DFT may not use (20 atoms): 14 s on 4 vCPUs (AMD EPYC).", "Our DFT code, r²SCAN+rVV10 single point (20 atoms, 3×3×3 k-mesh, spin-polarised): 12 s on 16 vCPUs (Intel Xeon).", "Our DFT code, r²SCAN+rVV10 single point (20 atoms, 2×2×2 k-mesh): 12 s on 4 vCPUs (Intel Xeon).", "Our DFT code, r²SCAN+rVV10 relaxation, 2 runs (20 atoms): 10 s (4×4×4 k-mesh, 2 steps) and 25 s (3×3×3 k-mesh, 11 steps) on 16 vCPUs (Intel Xeon).", "Our DFT code, r²SCAN+rVV10 single point with band energies, 2 runs (20 atoms, 3×3×3 k-mesh): 9 s (bands at 42 k-points) and 16 s (bands at 39 k-points) on 16 vCPUs.", "Our DFT code, r²SCAN+rVV10+SOC single point with band energies, 2 runs (20 atoms, 2×2×2 k-mesh): 16 s (with a search for the band edges over many further k-points) and 27 s (bands at 7 k-points) on 16 vCPUs (Intel Xeon).", "Together these used 32 vCPU-minutes."]}}